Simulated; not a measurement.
{"material": "Pnnm PtGe₂(110) on Pm-3n Nb₃Sn(110)", "family": "joints between two conductors", "design": {"substrate": "Nb3Sn", "film": "PtGe2", "fit": 1}, "method": "One abrupt interface between two stoichiometric slabs in vacuum, at 0 K, with the film strained to the substrate. Indices are on the axes of each space group's standard setting. Each crystal was relaxed beforehand in r²SCAN+rVV10 in VASP. The learned potential PET-MAD ranked its faces and endings, and with D3 chose the arrangement, and but for magnetic metals and some other magnets set the film's thinning and inner displacements and each slab's far face, which DFT holds as they are. r²SCAN+rVV10 in our DFT code (PAW, 480 eV, dipole correction) relaxed up to 6 Å on each side of the interface, and the same atoms of each slab alone, for up to three pairs of endings. The values are those of the pair with the highest work of separation less the cost of its two cuts, which is the potential's less what the bare slabs gain in DFT.", "check_against_measurements": {"summary": "The works were compared with published values for 30 pairs. The 6 pairs of solid elements, whose values rest on estimated surface energies, were 0.27 J/m² off (root mean square), but the 24 of a metal on a carbide, nitride or boride, mostly measured as liquid drops and then raised by 28% (the median by which the solid metals' calculated surface energies exceed their liquids' measured surface tensions), were 1.3 J/m² too high on average, and their differences hardly beat predicting none (1.15 against 1.26 J/m²). The work functions of 41 faces, nearly all of elements, were 0.31 eV off, and 0.11 eV too low on average. Works between other compounds, and the distance, are unchecked. About a fifth of the library was added after this comparison: most of its magnets, ordered alloys and semimetals, every crystal of over 24 atoms, and those with Pr, Nd or a noble gas.", "properties": {"work of separation": {"bar": "missed, with an error in a change of 1.18 J/m², against a bar of 0.45 and 1.44 for predicting no change", "least_change_taken_as_resolved": "1.45 J/m²"}, "contact potential": {"bar": "missed, with an error in a change of 0.41 eV, against a bar of 0.30 and 0.82 for predicting no change", "least_change_taken_as_resolved": "0.45 eV"}}}, "warnings": ["Nothing tests how far the two crystals would react in time, or whether this interface could be grown. Other faces, endings or oxygen contents can give very different values."], "caution": "Some of these results are doubtful; see the notes after them.", "substrate": {"formula": "Nb3Sn", "space_group": "Pm-3n", "lattice_lengths_A": [5.291, 5.291, 5.291], "face": "(110)", "cells_in_the_ending": 1, "outer_planes_before_relaxing": "Nb₂, Nb₂ at 0.9 Å, Nb₂ at 1.9 Å, Sn₂ at 2.8 Å", "on_the_relaxed_bare_face": "each element's outermost atom lies at a depth of 0.0 Å for Nb and 2.7 Å for Sn", "bare_work_function_eV": 3.7}, "film": {"formula": "PtGe2", "space_group": "Pnnm", "lattice_lengths_A": [5.759, 6.216, 2.939], "face": "(110)", "cells_in_the_ending": 1, "outer_planes_before_relaxing": "Ge, Ge at 1.1 Å, Pt₂ at 1.9 Å, Ge at 2.8 Å", "on_the_relaxed_bare_face": "each element's outermost atom lies at a depth of 0.0 Å for Ge and 1.3 Å for Pt", "note": "The lattice lengths are the unstrained crystal's, and the bare levels the strained film's.", "bare_work_function_eV": 4.56}, "fit": "3 cells of PtGe₂(110) on 2 of Nb₃Sn(110), with [1-1-1] along [1-11], in 79.2 Å² and 118 atoms; the film is strained by +4.0% and +2.0% in the plane and −1.9% along its normal", "values": {"work_of_separation_J_per_m2": 4.38, "shortest_distance_across_A": 2.54, "contact_potential_eV": 0.86}, "standard_errors": {}, "definitions": {"work_of_separation_J_per_m2": "The energy to part the interface into two relaxed slabs, with the film still strained.", "shortest_distance_across_A": "The shortest distance between an atom of the substrate and one of the film.", "contact_potential_eV": "The film's work function less the substrate's, on the bare faces that join."}, "search": ["the learned potential PET-MAD, with D3's dispersion, relaxed 32 placings of 3 pairs of endings, and has a work of separation of 4.55 J/m² for this one", "Nb₃Sn ends, before relaxing and in one cell of its face, in Nb₂, Nb₂ at 0.9 Å, Nb₂ at 1.9 Å, Sn₂ at 2.8 Å", "PtGe₂ ends, before relaxing and in one cell of its face, in Ge, Ge at 1.1 Å, Pt₂ at 1.9 Å, Ge at 2.8 Å"], "other_endings": ["in the same DFT with Nb₃Sn ending in Sn, Nb₂ at 0.9 Å, Nb₂ at 1.9 Å, Nb₂ at 2.8 Å (the cut goes through a plane of Sn₂, and leaves it partly filled, with Sn), which ranks 1.42 J/m² behind: contact potential +0.04 eV and work of separation 3.00 J/m², with a bare work function of 4.52 eV for Nb₃Sn and Ge–Nb nearest across (its joined cell's furthest atom, of Ge, moved 3.02 Å; less sure, for a rearranged joined cell and the start of a reaction or of mixing)"], "bonding": "shortest distance across 2.54 Å (Ge–Nb, the film's atom first); contacts within 1.17 times their covalent radii and 0.7 Å of both atoms' shortest: Ge–Nb 39.1 per nm² at 2.54–3.17 Å, Pt–Nb 13.9 per nm² at 2.65–3.27 Å", "structure": {"cell_A": [[5.291, 7.483, 0.0], [-5.291, 7.483, 0.0], [0.0, 0.0, 40.32]], "symbols": "Sn Sn Nb Nb Nb Nb Nb Nb Sn Sn Nb Nb Nb Nb Nb Nb Sn Sn Nb Nb Nb Nb Nb Nb Sn Sn Nb Nb Nb Nb Nb Nb Sn Sn Nb Nb Nb Nb Nb Nb Sn Sn Nb Nb Nb Nb Nb Nb Sn Sn Nb Nb Nb Nb Nb Nb Sn Sn Nb Nb Nb Nb Nb Nb Ge Ge Pt Pt Ge Ge Ge Ge Pt Pt Ge Ge Ge Ge Pt Pt Ge Ge Ge Ge Pt Pt Ge Ge Ge Ge Pt Pt Ge Ge Ge Ge Pt Pt Ge Ge Ge Ge Pt Pt Ge Ge Ge Ge Pt Pt Ge Ge Ge Ge Pt Pt Ge Ge", "substrate_atoms": 64, "positions_from_the_learned_potential_A": [[0.0, 14.94, 7.25], [2.64, 3.77, 7.25], [2.65, 6.64, 8.16], [-0.01, 4.59, 8.16], [1.32, 1.87, 9.1], [-1.32, 9.36, 9.1], [2.64, 4.75, 10.0], [-0.0, 6.48, 10.0], [-0.0, 3.73, 10.97], [-2.65, 7.5, 10.97], [-2.65, 10.3, 11.85], [-0.0, 0.93, 11.85], [1.32, 5.61, 12.81], [-1.32, 13.1, 12.81], [-2.65, 8.42, 13.75], [0.0, 2.81, 13.75], [0.0, 0.0, 14.68], [2.65, 3.74, 14.68], [2.65, 6.55, 15.62], [-0.0, 4.68, 15.62], [-3.96, 9.34, 16.57], [-1.34, 9.34, 16.55], [2.63, 4.67, 17.5], [-0.01, 6.52, 17.5], [0.0, 3.77, 18.43], [-2.63, 7.48, 18.49], [-2.64, 10.25, 19.37], [0.01, 1.02, 19.32], [1.32, 5.57, 20.33], [-1.33, 13.08, 20.33], [-2.65, 8.43, 21.44], [-0.05, 2.95, 21.31], [0.0, 7.46, 7.25], [-2.65, 3.77, 7.25], [-2.65, 6.64, 8.16], [-0.01, 12.07, 8.16], [1.32, 9.35, 9.1], [-1.32, 1.87, 9.1], [-2.65, 4.75, 10.0], [-0.0, 13.96, 10.0], [-0.0, 11.21, 10.97], [2.65, 7.5, 10.97], [2.64, 10.3, 11.85], [-0.0, 8.41, 11.85], [1.32, 13.1, 12.81], [-1.32, 5.61, 12.81], [2.65, 8.42, 13.75], [-0.0, 10.29, 13.75], [-0.0, 7.48, 14.68], [2.65, 11.22, 14.68], [-2.65, 6.55, 15.62], [-0.0, 12.16, 15.62], [1.33, 9.34, 16.53], [-1.31, 1.88, 16.55], [-2.64, 4.72, 17.49], [0.03, 14.04, 17.5], [-0.0, 11.27, 18.38], [2.67, 7.42, 18.39], [2.66, 10.18, 19.19], [0.03, 8.48, 19.21], [1.3, 13.11, 20.34], [-1.34, 5.58, 20.43], [2.59, 8.22, 21.21], [0.02, 10.32, 21.12], [-0.82, 12.23, 33.07], [-3.38, 8.56, 32.34], [-4.08, 6.19, 31.75], [-1.4, 9.96, 31.75], [0.6, 11.37, 30.84], [-2.84, 10.81, 29.89], [0.41, 1.89, 29.53], [0.49, 11.29, 28.35], [-1.94, 11.45, 27.64], [-2.82, 5.22, 27.64], [-2.61, 9.08, 26.96], [0.97, 13.5, 25.68], [-1.21, 12.15, 25.32], [-2.5, 8.73, 24.53], [0.56, 1.55, 23.64], [-0.86, 10.29, 23.64], [2.55, 11.05, 21.58], [0.02, 12.5, 22.74], [0.95, 9.74, 33.07], [-1.61, 6.06, 32.34], [-2.32, 3.69, 31.75], [0.36, 7.46, 31.75], [2.37, 8.88, 30.84], [-1.08, 8.31, 29.89], [-3.12, 6.88, 29.53], [2.25, 8.8, 28.35], [-0.18, 8.96, 27.64], [-1.06, 2.72, 27.64], [-0.84, 6.61, 26.88], [-2.45, 3.68, 25.67], [0.72, 9.75, 25.47], [-0.83, 6.71, 24.36], [-3.41, 6.53, 23.39], [1.2, 8.14, 23.68], [3.37, 9.48, 23.49], [-0.05, 7.55, 21.65], [2.71, 7.24, 33.07], [0.15, 3.57, 32.34], [-0.56, 1.2, 31.75], [2.12, 4.97, 31.75], [4.13, 6.38, 30.84], [0.69, 5.82, 29.89], [-1.35, 4.38, 29.53], [4.01, 6.31, 28.35], [1.59, 6.46, 27.64], [-4.59, 7.71, 27.64], [0.93, 4.11, 26.75], [-0.71, 1.04, 25.77], [2.57, 7.0, 25.38], [0.85, 4.06, 24.14], [-1.5, 4.54, 23.46], [2.74, 5.73, 23.17], [-0.04, 0.11, 21.73], [-2.66, 11.12, 21.84]], "relaxed_positions_A": [[0.0, 14.94, 7.25], [2.64, 3.77, 7.25], [2.65, 6.64, 8.16], [-0.01, 4.59, 8.16], [1.32, 1.87, 9.1], [-1.32, 9.36, 9.1], [2.64, 4.75, 10.0], [-0.0, 6.48, 10.0], [-0.0, 3.73, 10.97], [-2.65, 7.5, 10.97], [-2.65, 10.3, 11.85], [-0.0, 0.93, 11.85], [1.32, 5.61, 12.81], [-1.32, 13.1, 12.81], [-2.65, 8.42, 13.75], [0.0, 2.81, 13.75], [0.0, 0.0, 14.68], [2.65, 3.74, 14.68], [2.65, 6.55, 15.62], [0.0, 4.68, 15.62], [-3.97, 9.35, 16.56], [-1.34, 9.35, 16.53], [2.61, 4.68, 17.5], [-0.01, 6.53, 17.51], [-0.02, 3.77, 18.43], [-2.63, 7.49, 18.47], [-2.65, 10.24, 19.37], [0.01, 1.03, 19.32], [1.29, 5.6, 20.31], [-1.34, 13.09, 20.32], [-2.66, 8.4, 21.42], [-0.08, 2.94, 21.31], [0.0, 7.46, 7.25], [-2.65, 3.77, 7.25], [-2.65, 6.64, 8.16], [-0.01, 12.07, 8.16], [1.32, 9.35, 9.1], [-1.32, 1.87, 9.1], [-2.65, 4.75, 10.0], [-0.0, 13.96, 10.0], [-0.0, 11.21, 10.97], [2.65, 7.5, 10.97], [2.64, 10.3, 11.85], [-0.0, 8.41, 11.85], [1.32, 13.1, 12.81], [-1.32, 5.61, 12.81], [2.65, 8.42, 13.75], [0.0, 10.29, 13.75], [0.0, 7.48, 14.68], [2.65, 11.22, 14.68], [-2.65, 6.55, 15.62], [0.0, 12.16, 15.62], [1.31, 9.35, 16.54], [-1.32, 1.88, 16.54], [-2.64, 4.71, 17.51], [0.03, 14.04, 17.5], [-0.02, 11.27, 18.38], [2.66, 7.43, 18.38], [2.64, 10.17, 19.22], [0.02, 8.49, 19.24], [1.31, 13.11, 20.3], [-1.35, 5.58, 20.46], [2.62, 8.21, 21.25], [-0.0, 10.31, 21.17], [-0.79, 12.24, 33.08], [-3.35, 8.57, 32.35], [-4.06, 6.2, 31.76], [-1.38, 9.97, 31.76], [0.63, 11.38, 30.85], [-2.81, 10.82, 29.9], [0.44, 1.9, 29.54], [0.51, 11.31, 28.36], [-1.91, 11.46, 27.65], [-2.79, 5.23, 27.65], [-2.57, 9.09, 26.94], [1.02, 13.51, 25.7], [-1.17, 12.19, 25.34], [-2.5, 8.73, 24.51], [0.55, 1.52, 23.63], [-0.87, 10.33, 23.67], [2.54, 11.07, 21.6], [0.02, 12.53, 22.71], [0.98, 9.75, 33.08], [-1.58, 6.07, 32.35], [-2.29, 3.71, 31.76], [0.39, 7.47, 31.76], [2.39, 8.89, 30.85], [-1.05, 8.32, 29.9], [-3.09, 6.89, 29.54], [2.28, 8.81, 28.36], [-0.15, 8.97, 27.65], [-1.03, 2.73, 27.65], [-0.82, 6.64, 26.89], [-2.45, 3.69, 25.7], [0.72, 9.74, 25.47], [-0.8, 6.68, 24.38], [-3.38, 6.51, 23.38], [1.22, 8.12, 23.69], [3.37, 9.48, 23.51], [-0.05, 7.57, 21.66], [2.74, 7.26, 33.08], [0.18, 3.58, 32.35], [-0.53, 1.21, 31.76], [2.15, 4.98, 31.76], [4.16, 6.4, 30.85], [0.72, 5.83, 29.9], [-1.33, 4.39, 29.54], [4.04, 6.32, 28.36], [1.61, 6.47, 27.65], [-4.56, 7.72, 27.65], [0.96, 4.12, 26.75], [-0.67, 1.06, 25.78], [2.59, 7.03, 25.4], [0.87, 4.05, 24.12], [-1.49, 4.53, 23.48], [2.78, 5.74, 23.14], [-0.01, 0.09, 21.71], [-2.71, 11.12, 21.81]], "largest_force_eV_per_A": 0.032}, "notes_on_the_results": {"warnings": ["The joined cell has rearranged, moving an atom of Ge in PtGe₂ by 2.9 Å, and another search could end elsewhere.", "The crystals have begun to react or mix, and the values include that. These atoms have lost at least half of their shortest bonds to their own crystal, and are bonded to the other: 2 Ge of PtGe₂ (from Pt to Nb)."]}, "run_times": ["structure search with the learned potential PET-MAD and D3 (118 atoms): 245 s on 16 vCPUs (Intel Xeon).", "r²SCAN+rVV10 relaxation of a slab in our DFT code, 5 runs (54 to 118 atoms): 71 to 529 s each on 16 vCPUs (AMD EPYC, Intel Xeon).", "r²SCAN+rVV10 single point of a slab in our DFT code, 5 runs (54 to 118 atoms): 43 to 533 s each on 16 vCPUs (AMD EPYC, Intel Xeon)."]}